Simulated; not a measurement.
{"formula": "La2CuAu3Ga4", "space_group": "P-4m2", "property": "optical response and colour of a metal", "method": {"name": "r²SCAN", "program": "dft", "known_error": "In our tests on 21 metals, its reflectance near 633 nm missed the measured one by 4 percentage points in the median, but by 19 to 28 in copper, TiN and AuAl₂, and in an earlier test by 38 in VN."}, "notes": ["The spectrum is that of independent particles, without local fields or spin–orbit coupling. The free electrons' damping isn't calculated, but taken as 0.1 eV. The transitions between bands are smeared by 0.1 eV, and their lifetimes, which would smooth peaks and dips, are left out.", "A reflectance is a flat surface's at normal incidence, and the colour is that of its mirror reflection in daylight. They and ε are means over polarisations. The film is free-standing and has that mean ε, and the sunlight is AM1.5G. The sphere is far smaller than the wavelength, and a value for a range is a mean over photon energy. The dip is the lowest clear local minimum from 390 to 750 nm, and its place is only rough.", "r²SCAN puts the filled d bands of Au too high, so any transitions from them begin too low, in a true metal by some tenths of an eV. r²SCAN misplaces the f levels of La, so the transitions from or to them are unreliable.", "The lowest plasmon is taken as the first energy at which ε₁ rises through zero with an ε₂ under 2, or under 5 if that zero is sharp. The strongest peak of energy loss can lie far higher. Over 8 eV ε₁ often grazes zero, so the plasmon can be many eV wide, and another zero could have counted. Its energy hasn't been tested against measurement."], "structure": {"cell": {"a": 4.397, "c": 10.496}, "sites": [["La", "2g", 0, 0.5, 0.2458], ["Cu", "1a", 0, 0, 0], ["Au", "1b", 0.5, 0.5, 0], ["Au", "2g", 0, 0.5, 0.6333], ["Ga", "1c", 0.5, 0.5, 0.5], ["Ga", "1d", 0, 0, 0.5], ["Ga", "2g", 0, 0.5, 0.8762]], "relaxed_in": "r²SCAN", "starting_structure": "a calculated one from the Alexandria database"}, "values": {"unscreened_plasma_energy_of_free_electrons_eV": 4.84, "least_unscreened_plasma_energy_over_polarisations_eV": 3.86, "polarisation_of_plasmon_and_onset": "across c", "lowest_plasmon_eV": 13.04, "interband_onset_eV": null, "reflectance_percent": {"450 nm": 48, "550 nm": 56, "633 nm": 58, "650 nm": 58}, "permittivity_at_633_nm": {"ε1": -5.0, "ε2": 18}, "dip_in_reflectance": {"wavelength_nm": 410, "reflectance_percent": 37}, "interband_ε2": {"0.5 eV": 63, "0.75 eV": 37, "1 eV": 29, "1.25 eV": 23, "1.5 eV": 20, "2 eV": 17, "3 eV": 8.0, "5 eV": 8.0}, "plasmonic_quality_−ε1/ε2_at_633_nm": 0.29, "colour_CIELAB": {"L*": 79, "a*": -1, "b*": 8, "C*": 8}, "sunlight_absorbed_by_an_opaque_piece_percent": 38, "daylight_through_a_10_nm_film_percent": 30, "width_of_hyperbolic_range_eV": 0.0, "absorption_of_a_small_sphere_in_water_um2_per_um3": {"400 to 700 nm": 23, "700 to 1350 nm": 5.8}, "mean_interband_ε2_from_800_to_2500_nm": 31}, "ground_state": {"method": "r²SCAN", "program": "dft", "energy_above_hull_meV_per_atom": 13, "magnetic_order": "none"}, "notes_on_the_results": {"notes": ["The free electrons' plasma energy is 4.84 eV (5.3 across c and 3.9 along c). The plasmon is given for light polarised across c, where the crystal conducts best. That polarisation's ε₁ first rises through zero at 3.01 eV, but with an ε₂ of 7.0 that is too damped to count as a plasmon. The lowest zero that is sharp, or has little loss, is the plasmon at 13.04 eV.", "Up to 8 eV, the mean ε₂ of the transitions between bands has a local peak of 11 at 3.9 eV. For light polarised across c, the ε₂ of the transitions between bands is already over 1 at 0.3 eV, the lowest energy that is looked at, so no onset is given. A clear window, in which it stays under 1 just above the plasmon, is looked for only where the plasmon lies under 5 eV.", "At 633 nm, depending on the polarisation, it reflects 60% across c and 52% along c, a contrast of 8 points.", "Between 0.5 and 5 eV, a small sphere of it in water absorbs with its most prominent peak at 2.92 eV, where its cross-section for each volume is 37 μm² per μm³ and ε is −1.7 + 6.9i for the polarisation that absorbs most. By 5 eV that cross-section has risen further, to 66. The sphere's plasmon needs ε₁ near −3.5 and a small ε₂.", "From 2.57 eV to 3.00 eV, ε₁ is negative for one polarisation and positive for another. But to count as hyperbolic it has to be larger in size than ε₂ in both, and no such range is 0.05 eV wide. Within that stretch it comes nearest at 2.76 eV, where ε is −4.0 + 8.3i across c and 1.8 + 10i along c."]}, "run_times": {"this_property": ["r²SCAN single point with independent-particle optics (10 atoms, 294 k-points, 147-point k-mesh for the optics, 161 bands, k·p interpolation between the k-points): 2.2 min on 4 vCPUs (AMD EPYC)."]}}